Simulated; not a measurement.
{"formula": "Mg3RuAg2In3", "space_group": "P-62m", "property": "Mössbauer parameters", "of": {"nucleus": "99Ru"}, "method": {"name": "r²SCAN", "program": "dft", "known_error": "In our tests its isomer shifts missed 11 measured ones by 0.06 mm/s on average, of a range of 1.9."}, "notes": ["The parameters are for atoms at rest. Velocities are for the γ ray of 89.4 keV. The coupling is eQVzz, for the excited level's tabulated quadrupole moment Q of +231 mb (Stone, IAEA, INDC(NDS)-0833, 2021).", "The isomer shift is against Ru metal, from the density at the nucleus by a straight line that is fitted to the measured shifts of 11 sites. Four of those are complex ions, which we calculated in salts of our own choice. We haven't compared this nucleus's calculated couplings with measured ones.", "Spin–orbit coupling is left out, which can move the gradients at and beside In. In our tests it moved some heavy elements' by next to nothing, and Bi's in Bi₂Se₃ by over half."], "values": {"sites": {"Ru": {"isomer_shift_mm_per_s": -0.64, "quadrupole_coupling_mm_per_s": 0.24, "Vzz_1e21_V_per_m2": 3.04, "asymmetry": 0, "Vzz_axis": "along c"}}}, "structure": {"cell": {"a": 7.825, "c": 3.305}, "sites": [["Mg", "3f", 0.3753, 0, 0], ["Ru", "1a", 0, 0, 0], ["Ag", "2d", "1/3", "2/3", 0.5], ["In", "3g", 0.7223, 0, 0.5]], "relaxed_in": "r²SCAN", "starting_structure": "a calculated one from the Alexandria database"}, "ground_state": {"method": "r²SCAN", "program": "dft", "energy_above_hull_meV_per_atom": 53, "magnetic_order": "none"}, "notes_on_the_results": {"notes": ["By Löwdin's projections, Ru's d orbitals hold 7.77 electrons, and dxy + dx²−y² − (dxz + dyz)/2 − dz² is +0.20, with z along the axis of Vzz. These counts move charge from anions to cations, so they compare only between sites with like neighbours, and to about 0.03 electron. A positive imbalance makes Vzz more positive, but uneven p orbitals, which aren't counted, often outweigh it."]}, "run_times": {"this_property": ["r²SCAN single point with electric field gradients (9 atoms, 3,025 k-points): 21 s on 16 vCPUs (AMD EPYC).", "r²SCAN single point with electric field gradients (9 atoms, 1,216 k-points): 36 s on 4 vCPUs (AMD EPYC).", "r²SCAN single point (9 atoms, 735 k-points): 34 s on 4 vCPUs (AMD EPYC).", "Together these used 10 vCPU-minutes."]}}